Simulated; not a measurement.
{"material": "amorphous As₁₀Te₉₀", "family": "selector and phase-change alloys", "design": {"base": "Te", "second": "As", "second_percent": 10, "third": null, "third_percent": 0, "fourth": null, "fourth_percent": 0}, "nominal_atomic_percent": {"As": 10.0, "Te": 90.0}, "method": "One cell of this glass. A learned potential (a NEP) made a melt of about 100 atoms at 1400 K. The DFT code then cooled it on r²SCAN+rVV10's own forces, from 1200 to 300 K at 14 K/ps under 0.3 GPa, at Γ, with large-core PAW datasets, a cutoff of 300 eV, a smearing of 0.15 eV, steps of 12 fs and a loose convergence of the electrons. It then relaxed the atoms and the volume at 0 K, with its usual datasets. One cell's values scatter about the glass's. The load was chosen to bring six trial glasses near their measured densities when a learned potential cooled them. So fast a quench leaves more disorder than a real glass has, and the composition may really crystallise or unmix. The DFT code calculated the cells in r²SCAN+rVV10 at Γ, without spin. A cell counts as relaxed if no force is over 0.15 eV/Å. A learned potential proposes how the ions follow a strain or a field, and directions in which it slides are pinned. That can leave one cell's modulus a fifth too high. The moduli are Voigt's averages, an upper bound. Neighbours are counted within 0.4 Å of the sum of their covalent radii but not across four-membered rings, and their means are over the atoms. The mean bond length averages each kind of bond's median. The formation energy is from the elements' crystals, in the same build and at the same cutoff but on their own k-meshes, with no correction. The electrons' responses are plain r²SCAN's. ε∞ and the Born charges are by perturbation theory, on a shifted 2×2×2 mesh. The spectrum is the DFT code's, of independent electrons on a 2×2×2 mesh, with the empty bands raised by HSE06's shift. Tauc's line is fitted where α is 100,000 to 400,000 per cm. The index is at 1550 nm, from that spectrum alone. The index leaves out the defects' absorption, below the Tauc gap or under 0.25 eV in r²SCAN. A nearly gapless cell's index can be a fifth from the others'. In plain r²SCAN this cell's gap is 0.27 eV at Γ, but it has none on the spectrum's mesh, so a gap at Γ overstates its band gap.", "check_against_measurements": "None of these values has been checked against measurements.", "atoms_in_the_cell": {"As": 10, "Te": 90}, "density_g_per_cm3": 5.606, "youngs_modulus_gpa": null, "mean_coordination": 2.3, "mean_bond_length_angstrom": 2.788, "formation_energy_ev_per_atom": 0.119, "refractive_index": 5.439, "bulk_modulus_gpa": null, "shear_modulus_gpa": null, "hse06_gap_between_levels_at_gamma_ev": 0.368, "failures": ["It gave no response to a field. Its gap in r²SCAN is under 0.25 eV, at Γ or on a 2×2×2 mesh, which is too narrow for a response to a field."], "structure_relaxed_by_dft": {"cubic_cell_side_angstrom": 15.36, "positions_angstrom": {"As": [[7.293, 7.375, 12.401], [13.176, 5.077, 3.852], [6.371, 14.108, 1.242], [11.086, 1.626, 2.152], [3.945, 11.082, 1.654], [2.573, 3.145, 12.873], [14.958, 3.926, 2.601], [10.189, 0.081, 0.418], [6.823, 11.863, 5.93], [4.007, 1.589, 8.415]], "Te": [[9.302, 14.929, 8.137], [11.616, 4.461, 11.249], [7.99, 10.581, 2.504], [6.324, 11.962, 15.05], [13.703, 8.363, 4.805], [4.191, 13.533, 2.626], [1.924, 10.121, 3.257], [11.139, 10.605, 15.337], [0.048, 12.03, 10.648], [11.133, 5.393, 7.12], [14.187, 10.443, 13.249], [2.517, 2.513, 0.133], [12.826, 6.58, 13.878], [5.809, 0.237, 14.53], [11.624, 5.75, 1.751], [8.485, 2.366, 8.091], [1.593, 6.916, 7.535], [3.952, 12.482, 8.802], [5.024, 5.889, 9.598], [13.308, 12.006, 6.976], [3.432, 5.463, 3.173], [9.512, 13.766, 3.976], [7.552, 10.845, 8.199], [14.41, 1.437, 11.769], [4.576, 5.596, 0.704], [13.643, 3.301, 0.354], [2.15, 4.962, 9.34], [14.069, 0.357, 8.729], [0.145, 1.167, 0.194], [13.202, 8.347, 11.781], [10.198, 8.335, 14.112], [1.817, 1.037, 11.505], [0.43, 12.091, 0.358], [5.878, 1.592, 3.167], [7.256, 6.496, 1.953], [5.092, 2.932, 11.93], [1.31, 7.295, 12.112], [11.727, 3.141, 8.831], [6.637, 14.53, 6.078], [11.156, 15.227, 10.262], [3.017, 1.563, 3.726], [8.348, 5.253, 13.497], [13.329, 9.168, 7.978], [5.451, 9.699, 3.341], [8.977, 0.29, 12.015], [9.195, 1.171, 3.953], [15.314, 5.121, 13.214], [3.928, 14.779, 6.875], [10.196, 1.875, 13.911], [8.472, 3.805, 10.965], [0.816, 6.255, 2.285], [5.26, 0.554, 10.549], [10.576, 7.481, 8.898], [14.19, 6.057, 7.352], [7.357, 7.74, 5.927], [14.972, 3.467, 5.987], [9.71, 8.24, 2.579], [4.641, 6.941, 12.427], [4.66, 8.345, 8.278], [1.244, 12.35, 4.675], [1.266, 9.148, 14.159], [10.18, 11.8, 7.68], [13.039, 14.932, 6.105], [12.655, 11.045, 4.409], [12.248, 2.927, 5.14], [10.966, 10.73, 10.136], [4.206, 8.259, 15.031], [0.15, 14.053, 2.698], [14.4, 4.704, 10.455], [6.28, 2.578, 0.629], [10.089, 8.122, 5.372], [0.956, 14.05, 8.788], [2.029, 13.726, 14.168], [3.549, 9.906, 10.28], [8.106, 5.937, 9.164], [7.068, 5.381, 4.505], [2.803, 3.337, 5.824], [0.187, 0.317, 5.183], [4.316, 11.2, 6.299], [0.664, 9.708, 9.226], [10.177, 12.636, 13.596], [4.174, 12.334, 13.198], [13.63, 8.205, 2.001], [9.578, 3.76, 1.72], [12.288, 13.879, 3.201], [8.734, 11.294, 11.724], [12.599, 14.231, 0.149], [7.261, 8.589, 14.731], [5.91, 2.769, 7.01], [13.191, 14.479, 12.672]]}}, "notes_on_the_results": {"why_null": "Values of youngs_modulus_gpa, bulk_modulus_gpa and shear_modulus_gpa that aren't known to be sound are left out."}, "run_times": ["melt and quench on a learned NEP in LAMMPS, and an anneal on PET-MAD-S 1.6, of which only 4 hot melts are used here, 6 runs (100 atoms): 594 to 821 s each on 4 vCPUs (Intel Xeon).", "r²SCAN+rVV10 dynamics in the DFT code, for one of a quench's four stages, 16 runs (100 atoms): 2,548 to 7,715 s each on 16 vCPUs (AMD EPYC, Intel Xeon).", "r²SCAN+rVV10 relaxation, 4 runs (100 atoms): 181 to 503 s each on 8 vCPUs (Intel Xeon).", "r²SCAN+rVV10 elastic constants in the DFT code, with the ions' moves proposed by the learned potential PET-MAD-S 1.6, 4 runs (100 atoms): 343 to 697 s each on 16 vCPUs (Intel Xeon).", "r²SCAN optical spectrum and HSE06 levels in the DFT code, 4 runs (100 atoms): 229 to 512 s each on 16 vCPUs (Intel Xeon).", "r²SCAN response to a field in the DFT code, 2 runs (100 atoms): 1,510 to 2,255 s each on 16 vCPUs (Intel Xeon).", "r²SCAN+rVV10 force constants in the DFT code, along moves proposed by the learned potential PET-MAD-S 1.6, 2 runs (100 atoms): 185 to 427 s each on 16 vCPUs (AMD EPYC, Intel Xeon)."]}